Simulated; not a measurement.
{"conductor": "Al (fcc)", "boundary": "Σ3 (112)[1-10] symmetric tilt boundary", "disorientation_deg": 60.0, "guest": "F", "series": ["The resistance that guests add to the Σ3 (112)[1-10] symmetric tilt boundary of Al (fcc)", "The resistance that F adds to conductors' grain boundaries"], "method": "Landauer transmission at zero bias between two semi-infinite perfect crystals, from plane-wave PAW DFT in our DFT code, in r²SCAN, PBEsol and LAK (the meta-GGA of Lebeda, Aschebrock and Kümmel), all on one structure. The junction's potential comes from a slab of 60 atoms, with about 15 Å or more of each crystal, k-points that span 38 Å or more, a Gaussian smearing of 0.1 eV and no search for lower electronic states. Each crystal's potential comes from a bulk run of its own. The plane waves fade out smoothly around 570 eV in r²SCAN, 510 eV in PBEsol and 570 eV in LAK. The conductance per area, G, is averaged over the electrons' energies at 300 K, with the atoms at rest, and is summed over 1,607 inequivalent k-points in r²SCAN, which the program refined. With G₁ and G₂ the perfect crystals' ballistic conductances, the specific resistance is 1/G − (1/G₁ + 1/G₂)/2, a formula that takes the arriving electrons' directions to be randomised. 1 fΩ m² is 10⁻¹⁵ Ω m². Those sizes and methods are of the cell with 5.12 guests per nm². The clean boundary has the same cutoffs, in its own repeat.", "structure_found_by": "The clean boundary is flat, ordered and at 0 K. 2,424 trials on interatomic potentials, ranked by the learned potential PET-MAD, proposed its forms. r²SCAN relaxed the best in a periodic bicrystal, whose boundaries are about 13 Å apart, and this is the lowest that ended soundly, or the simplest that ties with it. It was then set between two perfect crystals at r²SCAN's lattice, which were held at the offset of that bicrystal's grains, and r²SCAN relaxed the 20 Å between them again, in a slab with about 7 Å or more of each. At 1.28 guests per nm², a learned potential proposed the guest's sites, r²SCAN relaxed 8 of them, and the lowest sound one was taken. Each denser cell starts from that site in a smaller repeat, with no new search, so it needn't be the lowest form at its coverage, and whether it would form wasn't calculated. Every cell was relaxed as a bicrystal with guests at one of its two boundaries, whose grains could part and slide, and then between perfect crystals as the clean one was. The guests are an ordered array, and not a random one. The dilute guest had no moment over 0.1 μB, so no cell has spin.", "tests": "On 15 ordered grain boundaries in 11 conductors, 25 Å of each crystal in the slab changed the resistance by at most 0.5%. Relaxing a region about 10 Å thicker around each of those boundaries changed its resistance by at most 2%. As a second code, SIESTA with TBtrans repeated 200 of our smaller ordered boundaries in PBEsol, on the same structures and by the same formula. Of those, 95 had a guest, and 183 were drawn at random. It gave no result on 2 more. Our DFT code's whole resistance differed from SIESTA's by a median 1.3%, and by at most 20%. In seven null tests, in which the guest was the host's own atom in a shaken supercell, the resistance came within 1.5% of the clean boundary's, and our margin for a real change is twice that. Without the refined run, what the guests add in the main method moved by a median 0.2% of the clean boundary's resistance, and by at most 3%, in 51 cells of 19 cases. A null test at copper's coherent twin was then 3.6% off, so without that run the margin is 7% at a boundary that reflects under a tenth.", "lab_check": "We found no usable measurement of what a known amount of an impurity adds to a boundary's resistance. On elemental metals' clean boundaries this method missed its lab check, as in earlier studies, since real polycrystals resisted up to several times as much.", "the_dilute_site": {"about": "In r²SCAN, PBEsol and RPBE, on r²SCAN's structures, scaled to each method's lattice, at a fixed length and at 0 K. A negative energy favours the boundary over the guest's lowest site in the bulk. In 20 tests, twice the area moved such an energy by about 0.04 eV on average (3 to 6% of the mean size), and by 0.2 eV at most. The lab check above isn't of these energies.", "sort": "in place of Al", "distance_from_the_boundary's_plane_A": 0.89, "segregation_energy_eV": {"r²SCAN": -0.53, "PBEsol": -0.45, "RPBE": -0.47}}, "by_coverage": [{"guests_per_nm2": 1.28, "guests'_spacing_along_their_rows_and_between_those_A": [8.9, 8.7], "doubts": ["Some of these results are doubtful; see the notes after them."], "results": {"r²SCAN": {"specific_resistance_fOhm_m2": 0.416, "conductance_per_fOhm_m2": 0.8916, "perfect_crystal's_ballistic_conductance_per_fOhm_m2": 1.42, "percent_of_channels_reflected": 37.1, "program's_estimate_of_the_k_sum's_error_in_the_conductance_percent": 0.7}, "PBEsol": {"specific_resistance_fOhm_m2": 0.368, "conductance_per_fOhm_m2": 0.9637, "perfect_crystal's_ballistic_conductance_per_fOhm_m2": 1.49, "percent_of_channels_reflected": 35.5, "program's_estimate_of_the_k_sum's_error_in_the_conductance_percent": 0.7}, "LAK": {"specific_resistance_fOhm_m2": 0.43, "conductance_per_fOhm_m2": 0.8689, "perfect_crystal's_ballistic_conductance_per_fOhm_m2": 1.39, "percent_of_channels_reflected": 37.4, "program's_estimate_of_the_k_sum's_error_in_the_conductance_percent": 0.8}}, "clean_boundary's_specific_resistance_fOhm_m2": {"r²SCAN": 0.339, "PBEsol": 0.296, "LAK": 0.351}, "added_resistance_fOhm_m2": {"r²SCAN": 0.077, "PBEsol": 0.072, "LAK": 0.08}, "added_as_percent_of_the_clean": {"r²SCAN": 23, "PBEsol": 25, "LAK": 23}, "agreement": "All 3 methods with a value have it raise the resistance, by 23% to 25%.", "in_r²SCAN": {"guest's_neighbours_within_1.25_times_its_shortest_bonds_A": {"Al": [1.85, 1.86]}, "widening_over_the_clean_boundary_A": -0.03, "grains'_slide_from_the_start_A": 0.04, "largest_change_in_a_distance_under_3.5_A_from_the_start_A": 0.05, "guest's_Bader_charge_e": "left out, as the program doubted its basins"}, "notes_on_the_results": {"doubts": ["In r²SCAN and PBEsol and LAK this cell or the clean one lacks the second, refined self-consistent run, so their difference is less sure."]}}, {"guests_per_nm2": 2.56, "guests'_spacing_along_their_rows_and_between_those_A": [5.6, 6.9], "doubts": ["Some of these results are doubtful; see the notes after them."], "results": {"r²SCAN": {"specific_resistance_fOhm_m2": 0.503, "conductance_per_fOhm_m2": 0.8262, "perfect_crystal's_ballistic_conductance_per_fOhm_m2": 1.41, "percent_of_channels_reflected": 41.6, "program's_estimate_of_the_k_sum's_error_in_the_conductance_percent": 0.7}, "PBEsol": {"specific_resistance_fOhm_m2": 0.455, "conductance_per_fOhm_m2": 0.8894, "perfect_crystal's_ballistic_conductance_per_fOhm_m2": 1.49, "percent_of_channels_reflected": 40.5, "program's_estimate_of_the_k_sum's_error_in_the_conductance_percent": 0.7}, "LAK": {"specific_resistance_fOhm_m2": 0.518, "conductance_per_fOhm_m2": 0.8071, "perfect_crystal's_ballistic_conductance_per_fOhm_m2": 1.39, "percent_of_channels_reflected": 41.8, "program's_estimate_of_the_k_sum's_error_in_the_conductance_percent": 0.7}}, "clean_boundary's_specific_resistance_fOhm_m2": {"r²SCAN": 0.339, "PBEsol": 0.296, "LAK": 0.351}, "added_resistance_fOhm_m2": {"r²SCAN": 0.165, "PBEsol": 0.159, "LAK": 0.168}, "added_as_percent_of_the_clean": {"r²SCAN": 49, "PBEsol": 54, "LAK": 48}, "agreement": "All 3 methods with a value have it raise the resistance, by 48% to 54%.", "in_r²SCAN": {"guest's_neighbours_within_1.25_times_its_shortest_bonds_A": {"Al": [1.85, 1.85]}, "widening_over_the_clean_boundary_A": -0.09, "grains'_slide_from_the_start_A": 0.11, "largest_change_in_a_distance_under_3.5_A_from_the_start_A": 0.27, "guest's_Bader_charge_e": "left out, as the program doubted its basins"}, "notes_on_the_results": {"doubts": ["In r²SCAN and PBEsol and LAK this cell or the clean one lacks the second, refined self-consistent run, so their difference is less sure."]}}, {"guests_per_nm2": 5.12, "guests'_spacing_along_their_rows_and_between_those_A": [2.8, 6.9], "doubts": ["Some of these results are doubtful; see the notes after them."], "results": {"r²SCAN": {"specific_resistance_fOhm_m2": 0.72, "conductance_per_fOhm_m2": 0.7004, "perfect_crystal's_ballistic_conductance_per_fOhm_m2": 1.41, "percent_of_channels_reflected": 50.4, "program's_estimate_of_the_k_sum's_error_in_the_conductance_percent": 0.7}, "PBEsol": {"specific_resistance_fOhm_m2": 0.679, "conductance_per_fOhm_m2": 0.7419, "perfect_crystal's_ballistic_conductance_per_fOhm_m2": 1.5, "percent_of_channels_reflected": 50.4, "program's_estimate_of_the_k_sum's_error_in_the_conductance_percent": 0.6}, "LAK": {"specific_resistance_fOhm_m2": 0.743, "conductance_per_fOhm_m2": 0.6825, "perfect_crystal's_ballistic_conductance_per_fOhm_m2": 1.38, "percent_of_channels_reflected": 50.7, "program's_estimate_of_the_k_sum's_error_in_the_conductance_percent": 0.7}}, "clean_boundary's_specific_resistance_fOhm_m2": {"r²SCAN": 0.339, "PBEsol": 0.296, "LAK": 0.351}, "added_resistance_fOhm_m2": {"r²SCAN": 0.381, "PBEsol": 0.383, "LAK": 0.392}, "added_as_percent_of_the_clean": {"r²SCAN": 113, "PBEsol": 130, "LAK": 112}, "agreement": "All 3 methods with a value have it raise the resistance, by 112% to 130%.", "in_r²SCAN": {"guest's_neighbours_within_1.25_times_its_shortest_bonds_A": {"Al": [1.83, 1.91]}, "widening_over_the_clean_boundary_A": -0.31, "grains'_slide_from_the_start_A": 0.92, "largest_change_in_a_distance_under_3.5_A_from_the_start_A": 1.36, "guest's_Bader_charge_e": "left out, as the program doubted its basins"}, "notes_on_the_results": {"doubts": ["From its start at the searched site the grains slid by 0.9 Å, and neighbours' distances changed by up to 1.4 Å. So the boundary has changed its form, and the added resistance includes that.", "In r²SCAN and PBEsol and LAK this cell or the clean one lacks the second, refined self-consistent run, so their difference is less sure."]}}], "the_boundary": {"about": "In r²SCAN, for the clean boundary in the periodic bicrystal. A bond joins atoms within 3.41 Å. An atom is disturbed if its neighbours lie, as a root mean square, over a tenth of the shortest bond from their places in either grain.", "lattice_constants_A": [3.995, 3.995, 3.995], "energy_J_m2": 0.508, "excess_volume_A3_per_A2": 0.34, "repeat's_area_A2": 19.5, "the_boundary's_plane_is": "no mirror or glide plane", "disturbed_atoms_per_nm2": 30.7, "net_bonds_missing_per_nm2": 15.4, "shortest_distances_A": {"bicrystal": {"Al–Al": 2.7}, "bulk": {"Al–Al": 2.82}}}, "structure_at_5.12_guests_per_nm2": {"guest's_place_among_the_atoms_between_counted_from_0": 9, "repeat_in_the_plane_A": [[2.8246, 0.0, 0.0], [0.0, 6.9189, 0.0]], "lower_crystal": {"fills_the_heights_below_A": 3.57, "vectors_A": [[-2.8246, 0.0, 0.0], [0.0, -6.9189, 0.0], [1.4123, -2.3063, 0.8154]], "atoms_A": [["Al", 0.693, 2.698, 6.424]]}, "atoms_between_A": [["Al", 2.106, 2.696, 3.989], ["Al", 0.693, 0.395, 4.78], ["Al", 2.106, 4.998, 5.607], ["Al", 0.693, 2.691, 6.463], ["Al", 2.106, 0.377, 7.211], ["Al", 0.693, 4.986, 8.059], ["Al", 2.106, 2.687, 8.971], ["Al", 0.693, 0.388, 9.657], ["Al", 2.106, 5.071, 10.529], ["F", 0.694, 1.73, 12.164], ["Al", 0.694, 3.55, 12.298], ["Al", 2.106, 5.724, 13.276], ["Al", 0.694, 1.062, 13.957], ["Al", 2.106, 3.368, 14.805], ["Al", 0.694, 5.657, 15.712], ["Al", 2.106, 1.047, 16.475], ["Al", 0.694, 3.345, 17.28], ["Al", 2.106, 5.658, 18.137], ["Al", 0.694, 1.045, 18.934], ["Al", 2.106, 3.352, 19.747], ["Al", 0.694, 5.655, 20.575], ["Al", 2.106, 1.038, 21.38], ["Al", 0.694, 3.338, 22.206], ["Al", 2.106, 5.649, 23.021]], "upper_crystal": {"fills_the_heights_above_A": 23.431, "vectors_A": [[2.8246, 0.0, 0.0], [0.0, 6.9189, 0.0], [-1.4123, 2.3063, 0.8154]], "atoms_A": [["Al", 2.106, 3.329, 19.762]]}}, "run_times": ["r²SCAN relaxation between two leads, in our DFT code, 2 runs (42 atoms): 13 to 29 s each on 16 vCPUs (AMD EPYC).", "r²SCAN relaxation of a bicrystal and its third vector, in our DFT code, 2 runs (128 atoms): 79 to 84 s each on 32 vCPUs (Intel Xeon).", "r²SCAN relaxation between two leads, in our DFT code, 2 runs (84 to 168 atoms): 78 to 230 s each on 32 vCPUs (Intel Xeon).", "r²SCAN transmission in our DFT code, 2 runs (120 to 240 atoms): 1,514 to 8,117 s each on 32 vCPUs (AMD EPYC, Intel Xeon).", "PBEsol transmission in our DFT code, 2 runs (120 to 240 atoms): 2,255 to 7,704 s each on 32 vCPUs (Intel Xeon).", "LAK transmission in our DFT code, 2 runs (120 to 240 atoms): 1,117 to 8,067 s each on 32 vCPUs (AMD EPYC, Intel Xeon).", "r²SCAN transmission in our DFT code, 2 runs (60 atoms): 443 to 669 s each on 16 vCPUs (AMD EPYC).", "PBEsol transmission in our DFT code, 2 runs (60 atoms): 469 to 612 s each on 16 vCPUs (AMD EPYC, AMD EPYC 9755).", "LAK transmission in our DFT code, 2 runs (60 atoms): 1,064 to 3,549 s each on 16 vCPUs (Intel Xeon).", "r²SCAN relaxation of a bicrystal and its third vector, in our DFT code, 4 runs (32 to 64 atoms): 18 to 59 s each on 16 vCPUs (AMD EPYC)."]}